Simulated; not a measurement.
{"formula": "Ba3NdRu2O9", "space_group": "P6_3/m", "property": "magnetic ordering temperature, exchange couplings and magnons", "method": {"name": "r²SCAN fit to collinear orders' energies, with a classical Monte Carlo", "program": "Our DFT code and UppASD 6.0.2", "known_error": "On insulators in our tests, it came within a quarter of the measured ordering temperature for 8 of 17, and was mostly too high."}, "notes": ["The couplings are from the energies of collinear orders, with the relaxed crystal held. 16 runs were made, in cells of up to 120 atoms. The k-meshes have 12 to 20 points.", "The Curie–Weiss temperature is much rougher than an ordering temperature, and can have the wrong sign where couplings compete.", "With the same couplings, quantum spins S would have mean-field and Curie–Weiss temperatures (S + 1)/S times as large as these classical ones.", "The remaining notes are on the crystal's structure and ground state.", "Nd is calculated as trivalent, with its 4f electrons held in the core, so their moment and levels are left out. Its PAW file is pslibrary's, regenerated with an added f projector that was set by agreement with VASP.", "r²SCAN can choose the wrong magnetic order, or give one to a crystal that really has none."], "caution": "Some of these results are doubtful; see the notes after them.", "values": {"neel_temperature_without_4f_moments_K": null}, "structure": {"cell": {"a": 5.962, "c": 14.855}, "sites": [["Ba", "2a", 0, 0, 0.25], ["Ba", "4f", "1/3", "2/3", 0.1068], ["Nd", "2b", 0, 0, 0], ["Ru", "4f", "1/3", "2/3", 0.664], ["O", "6h", 0.4928, 0.0224, 0.25], ["O", "12i", 0.1574, 0.3558, 0.5936]], "relaxed_in": "r²SCAN", "starting_structure": "a measured one from the Crystallography Open Database"}, "ground_state": {"method": "r²SCAN", "program": "our DFT code", "energy_above_hull_meV_per_atom": 0, "magnetic_order_without_4f_moments": "antiferromagnetic"}, "notes_on_the_results": {"notes": ["The fit is too poor for any of the figures below to be given as a value. Such a misfit comes from couplings of more than two spins, from orbitals that are filled differently in different orders, or from longer couplings than could be fitted.", "They are fitted to E = −Σ J e·e over pairs of unit vectors, so a positive J favours parallel spins. There are 7 couplings, out to 6.0 Å, which take in those of longer bonds. Of the couplings, 6 are too small to tell from none, and taken as none. The fit misses the energies by 9.7 meV per spin, where those energies span 130 meV per spin. The spins are Ru 2.5 μB, by the orders' net moments. The 4f spins of Nd are left out, since those electrons are held in the core. So these results are for the other spins alone. In the real crystal the 4f spins couple to those, which can change the order, its temperature and its magnons, most where the other spins' own couplings are weak.", "The chief couplings in meV, each with the first atom's number of such neighbours: Ru–Ru +114.2 (1 at 2.56 Å).", "All of one atom's couplings add up to: Ru +114 meV.", "In the model this order is stable against every small turn, so no spiral, canting or other order lies lower.", "In a classical Monte Carlo (UppASD) it is disordered even at a twenty-fifth of the 442 K of mean field, so no ordering temperature or magnons are given. Its couplings of over a twentieth of the strongest join the spins only into small groups. The Curie–Weiss temperature is +442 K for these classical spins.", "The remaining notes are on the crystal's structure and ground state.", "The crystal's relaxation began in space group C2/c with 30 atoms in the primitive cell, and ended within 0.03 Å of the higher symmetry of space group P6_3/m.", "Without a U, the gap in r²SCAN of a compound with moments on an open d shell can be several times too narrow.", "The ground state leaves out spin–orbit coupling, which is strong on Ru, and can change or remove the moments, and with them the order and any gap."]}, "run_times": {"this_property": ["Our DFT code, r²SCAN single point, 16 runs (spin-polarised): from 32 s (60 atoms, 20 k-points) to 3.6 min (120 atoms, 12 k-points) on 16 vCPUs, summing to 23 min.", "UppASD, classical Heisenberg Monte Carlo temperature scan with the model's ground state and spin waves (8 spins and 4 couplings per cell, supercells of some thousands of spins): 6 s on 16 vCPUs (AMD EPYC).", "Together these used 6.1 vCPU-hours."]}}